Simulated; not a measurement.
{"formula": "Fe2HfGe", "space_group": "Fm-3m", "property": "surface energy and band edges", "of": {"face": "(1 1 1)", "terminations": ["Hf, with Fe at 0.86 Å beneath it as cut", "Fe, with Ge at 0.86 Å beneath it as cut"]}, "method": {"name": "r²SCAN on a slab", "program": "dft"}, "notes": ["The cut breaks 26.2 Fe–Hf (2.57 Å), 19.6 Hf–Ge (2.97 Å) and 13.1 Fe–Ge (2.57 Å) bonds per nm², besides 19.6 Fe–Fe (2.97 Å) contacts, for the two new faces together.", "The slab's two sides differ, so its energy and stress are their means, and any pair of numbers is in the order of the terminations.", "The slab is bare and stoichiometric. A learned potential (PET-OMat) chose its cut and starting positions, from which r²SCAN relaxed it, with its middle held.", "The values leave out spin–orbit coupling.", "The remaining notes are on the crystal's structure and ground state.", "r²SCAN puts the magnetic metals Cr, Fe and Co too low in energy beside many of their compounds, so one that has been made can seem unstable, most of all where that element is among its competing phases.", "In an intermetallic compound, boride, carbide or silicide of a transition metal, the gap in r²SCAN can be too wide as well as too narrow.", "r²SCAN can choose the wrong magnetic order, or give one to a crystal that really has none."], "caution": "Some of these results are doubtful; see the notes after them.", "values": {"mean_surface_energy_J_per_m2": null, "ionisation_energy_eV": null, "electron_affinity_eV": null}, "structure": {"cell": {"a": 5.938}, "sites": [["Fe", "8c", 0.25, 0.25, 0.25], ["Hf", "4a", 0, 0, 0], ["Ge", "4b", 0.5, 0.5, 0.5]], "relaxed_in": "r²SCAN", "starting_structure": "a calculated one from the Alexandria database", "slab": {"atoms": 28, "thickness_A": 24.0, "surface_cell": {"a": 4.2, "b": 4.2, "gamma": 120.0}}}, "ground_state": {"method": "r²SCAN", "program": "dft", "energy_above_hull_meV_per_atom": 275, "magnetic_order": "antiferromagnetic"}, "notes_on_the_results": {"notes": ["Those differ slightly, which adds to the error of any difference between the runs, and can by itself fail a check.", "The slab, or the cell that it's set against, may not have kept the crystal's state of spins and orbitals, since the slab has under a quarter of that cell's gap. So its figures are unreliable, and none is given as a value."], "on_the_method": {"known_error": "None applies, since it gives no value."}}, "run_times": {"this_property": ["The learned potential PET-OMat, first guess at the structure, which DFT may not use (4 atoms): 13 s on 4 vCPUs (AMD EPYC).", "The learned potential PET-OMat, screening and relaxations of candidate slabs, 3 runs (at most 96 atoms): from 28 s (1 face) to 81 s (7 faces) on 16 vCPUs (AMD EPYC), summing to 2.4 min.", "r²SCAN relaxation in a fixed cell, 6 runs (spin-polarised, cell with vacuum): from 1.9 min (36 atoms, 63 k-points, 4 steps) to 17 min (56 atoms, 45 k-points, 4 steps) on 16 vCPUs, summing to 36 min.", "r²SCAN single point, 8 runs (spin-polarised): from 82 s (28 atoms, 49 k-points, cell with vacuum) to 11 min (28 atoms, 169 k-points, cell with vacuum) on 16 vCPUs, summing to 42 min.", "r²SCAN single point, 6 runs (spin-polarised): from 64 s (4 atoms, 490 k-points) to 10 min (4 atoms, 4,030 k-points) on 4 vCPUs (Intel Xeon), summing to 32 min.", "HSE06 single point with band energies (4 atoms, 5×5×5 k-mesh, bands at 3 k-points, spin-polarised): 26 s on 16 vCPUs (Intel Xeon).", "r²SCAN single point with band energies, 2 runs (4 atoms, bands at 1 k-point, spin-polarised): 17 s (5×5×5 k-mesh) and 22 s (7×7×7 k-mesh) on 4 vCPUs (Intel Xeon).", "HSE06 single point, 2 runs (spin-polarised, cell with vacuum): 14 min (24 atoms, 20 k-points) and 28 min (20 atoms, 25 k-points) on 16 vCPUs (Intel Xeon).", "r²SCAN single point, 5 runs (spin-polarised, cell with vacuum): from 4.8 min (20 atoms, 25 k-points) to 25 min (28 atoms, 169 k-points) on 16 vCPUs, summing to 65 min.", "r²SCAN relaxation in a fixed cell, with its SCF unconverged (20 atoms, 36 k-points, spin-polarised, cell with vacuum): 3.5 min on 16 vCPUs (Intel Xeon).", "r²SCAN relaxation in a fixed cell, 3 runs (spin-polarised, cell with vacuum): from 9.9 min (20 atoms, 81 k-points, 3 steps) to 30 min (28 atoms, 81 k-points, 3 steps) on 16 vCPUs, summing to 61 min.", "HSE06 single point, with its SCF unconverged (40 atoms, 15 k-points, spin-polarised, cell with vacuum): 29 min on 16 vCPUs (Intel Xeon).", "HSE06 single point, unfinished (40 atoms, 15 k-points, spin-polarised, cell with vacuum): 6.3 h on 16 vCPUs (Intel Xeon).", "Together these used 178 vCPU-hours.", "These runs were for 4 cuts of its faces together."]}}